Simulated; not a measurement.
{"formula": "SrAg4Sn", "space_group": "F-43m", "property": "relaxed structure and formation energy", "method": {"name": "r²SCAN", "program": "dft", "known_error": "On alloys and other crystals with few anions or none in our tests, it missed measured formation enthalpies by 0.05 eV per atom and volumes by 1.5% on average. Its competing phases and elements may have used any of our builds. Put on one zero, their energies agreed within 0.13 meV per atom in nine of ten, but about one magnetic run in fifty ended in another state."}, "notes": ["A learned potential took the relaxation's first steps, and DFT finished it. No distortion of lower symmetry was looked for, except any that an order of spins or orbitals brings, so the crystal may be unstable against one.", "The values with spin–orbit coupling rest on a further run, with no atom moved. All the others leave it out.", "The hull is built from a list of measured and predicted phases of these elements, in the same method. Most of those were relaxed by a learned potential and then loosely by DFT, which in a few left the potential's cell as it was.", "In our tests the cohesive energies of 22 transition metals missed by 0.4 eV per atom on average, and a compound carries its elements' errors in proportion.", "The formation energy is relative to fcc Sr (ferromagnetic in r²SCAN, unlike the real metal; the moments lower that metal by about 8 meV per Sr atom), fcc Ag and grey Sn.", "Our list of phases has no other structure of this formula, so none was compared.", "In an intermetallic compound, boride, carbide or silicide of a transition metal, the gap in r²SCAN can be too wide as well as too narrow."], "caution": "Some of these results are doubtful; see the notes after them.", "structure": {"cell": {"a": 8.018}, "sites": [["Sr", "4a", 0, 0, 0], ["Ag", "16e", 0.6251, 0.6251, 0.6251], ["Sn", "4c", 0.25, 0.25, 0.25]], "relaxed_in": "r²SCAN", "before_relaxation": {"source": "a calculated one from the Alexandria database", "space_group": "F-43m", "cell": {"a": 8.105}, "sites": [["Sr", "4a", 0, 0, 0], ["Ag", "16e", 0.625, 0.625, 0.625], ["Sn", "4c", 0.25, 0.25, 0.25]]}}, "values": {"formation_energy_eV_per_atom": -0.235, "energy_above_hull_meV_per_atom": 54, "cohesive_energy_eV_per_atom": 2.99, "band_gap_eV": 0.14, "gap_is_direct": false, "least_direct_gap_eV": 0.31, "density_g_per_cm3": 8.22, "volume_Å3_per_atom": 21.48, "magnetic_order": "none", "formation_energy_with_spin_orbit_eV_per_atom": -0.234, "band_gap_with_spin_orbit_eV": 0.11, "least_direct_gap_with_spin_orbit_eV": 0.23, "dimensions_of_bonding": 3, "is_polar": false, "nearest_neighbours_Å": {"Ag–Ag": 2.83, "Ag–Sn": 3.32, "Sr–Ag": 3.32}, "neighbours": {"Sr": "12 Ag at 3.32 Å and 4 Sn at 3.47 Å", "Ag": "6 Ag (3 at 2.83 and 3 at 2.84 Å), 3 Sr at 3.32 Å and 3 Sn at 3.32 Å [icosahedron]", "Sn": "12 Ag at 3.32 Å and 4 Sr at 3.47 Å"}, "lowest_mixture_of_other_formulas": [{"formula": "SrAgSn", "space_group": "Imm2", "share_of_atoms": 0.5, "formation_energy_eV_per_atom": -0.578, "structure_is_by_analogy": true}, {"formula": "Ag", "share_of_atoms": 0.5}], "energy_above_that_mixture_meV_per_atom": 54}, "notes_on_the_results": {"notes": ["With a gap as narrow as this crystal's, r²SCAN can put the wrong valley lowest, as it does in Ge.", "The relaxed crystal is itself among the listed phases, one from Alexandria.", "No moments survive from a start with parallel spins.", "The band gap is indirect, from a point near k = (0.31, 0.31, 0) to X. The least direct gap lies at a point near k = (0.27, 0.27, 0). Here k is in the reciprocal axes of the conventional cell.", "Spin–orbit coupling changes the gap by at most a third, and on average narrows the direct gaps by under a third of the least one, so the bands are taken not to be inverted by it."]}, "run_times": {"relaxation_and_ground_state": ["The learned potential PET-MAD, first guess at the structure, which DFT may not use (6 atoms): 14 s on 4 vCPUs (Intel Xeon).", "r²SCAN single point, 4 runs (6 atoms): from 5 s (5×5×5 k-mesh) to 8 s (7×7×7 k-mesh) on 4 vCPUs (AMD EPYC), summing to 28 s.", "r²SCAN relaxation (6 atoms, 5×5×5 k-mesh, 4 steps): 7 s on 4 vCPUs (AMD EPYC).", "r²SCAN single point with band energies, 4 runs (6 atoms, 6×6×6 k-mesh): from 6 s (bands at 12 k-points) to 12 s (bands at 50 k-points) on 4 vCPUs (AMD EPYC), summing to 41 s.", "r²SCAN+SOC single point with band energies (6 atoms, 5×5×5 k-mesh, bands at 11 k-points): 13 s on 4 vCPUs (AMD EPYC).", "r²SCAN+SOC single point with band energies (6 atoms, 5×5×5 k-mesh, with a search for the band edges over many further k-points): 11 s on 16 vCPUs (AMD EPYC).", "Together these used 9.8 vCPU-minutes."]}}